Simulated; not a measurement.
{"material": "Ni(111) on SrMoO₄(001) (scheelite structure)", "family": "metal films on oxides and halides", "design": {"metal": "Ni(111)", "substrate": "SrMoO4(001)"}, "interface": "Ni(111) on SrMoO₄(001) (scheelite structure)", "metal_structure": "fcc", "model": "A clean film on a clean face, at 0 K. It is strained to a common cell with at least six of its atoms to a layer, and never to a smaller one or a multiple of that, even where the two lattices match, so it usually meets the face at many different sites. The work of adhesion is the work to part them, or twice the metal's surface energy if that is less. The contact angle follows from it by the Young–Dupré equation.", "method": "r²SCAN+rVV10 with PAW at 450 eV, in the DFT code. The learned potential PET-MAD searched for the face's reconstruction and the film's placing, and DFT relaxed the lowest that it found, with the ceramic's lower half held and the film's outer layers rigid. There is no dipole correction. Each material's crystal and surface energy, and an insulator's band edges, were calculated once beforehand, and aren't among this design's timed runs.", "check_against_measurements": {"summary": "The work of adhesion was compared with published wetting, mostly read at second hand (Harding 1970, Ogino 1973, Li 1992, Gladkikh 2015, and others). Nearly all is of liquid drops, whose works were divided by 0.78, the median ratio of the liquids' measured tensions to the calculated surface energies. On 46 pairs, changes were 0.73 J/m² off, against 0.84 for predicting none, but changes of substrate alone were no better than predicting none, and Fe, Co and Ni on silica came out about 1 J/m² too low. So the least change is supported only for a change of metal. A single contact angle, fitted to all pairs, does better, at 0.60. Pairs that reacted in the laboratory were left out, though some are allowed here, such as Ti on MgO. The angle was not scored, and the height and the barrier are unchecked. Three pairs that were found later, on Y₂O₃ and BaTiO₃, were missed by 0.4 to 0.6 J/m², and leave those figures nearly as they are. Only 16 of the listed crystals were compared, so the rest are unchecked, as are films of Sb, Bi and compounds.", "properties": {"work of adhesion": {"bar": "missed, with an error in a change of 0.73 J/m² where at most 0.45 was allowed, and 73% of signs right where 80% were needed", "least_change_taken_as_resolved": "0.8 J/m²"}}, "failed": {"a work of adhesion's change between two substrates": "an error in a change of 0.68 J/m², against a bar of 0.45 and 0.60 for predicting no change"}}, "warnings": ["The pair was screened for reactions by a potential with no spin, which can miss this metal's.", "There is no Hubbard U, and no spin unless the metal is a magnet, so electrons that pass to the oxide's cations are poorly described."], "work_of_adhesion_J_per_m2": 0.8, "work_to_part_J_per_m2": 0.8, "work_to_part_before_sides_relax_J_per_m2": 1.32, "work_to_part_by_PET_MAD_J_per_m2": 0.62, "contact_angle_degrees": 132, "metal_surface_energy_J_per_m2": 2.47, "ceramic_surface_energy_mean_of_both_faces_J_per_m2": 0.67, "first_layer_above_highest_ceramic_atom_angstrom": 1.66, "first_layer_to_nearest_ceramic_atom": {"Ni–O": {"least_angstrom": 1.92, "mean_angstrom": 2.5}, "Ni–Sr": {"least_angstrom": 3.0, "mean_angstrom": 3.62}, "Ni–Mo": {"least_angstrom": 2.57, "mean_angstrom": 3.49}}, "in_the_top_angstrom_of_a_cell_of_the_bare_face": "2 O, 1 Sr and 1 Mo", "area_angstrom2": 116.0, "film_principal_strains": [0.03, -0.059], "angle_as_laid_between_film_shortest_in_plane_bond_and_face_shortest_repeat_degrees": 11.3, "k_mesh": [3, 3, 1], "electron_barrier_with_HSE06_edges_eV": 1.04, "ceramic_HSE06_gap_on_its_mesh_eV": 5.23, "barrier_range_over_the_middle_atoms_eV": 0.35, "barrier_definition": "The bulk's HSE06 conduction edge, lined up on the electrostatic potential at the slab's middle atoms, less the slab's r²SCAN+rVV10 Fermi level. The range is the span of those atoms' line-ups. That span is between single sites of a thin, relaxed slab, and isn't the mean's error. In 173 test designs the innermost atoms alone moved the mean by at most about 0.25 eV.", "bulk_HSE06_and_r2SCAN_edges_seconds_on_16_CPUs": 236, "crystals": ["SrMoO₄ is indexed in I41/a, with a = 5.385 Å, c = 11.894 Å, as DFT relaxed it. It started from the Crystallography Open Database's entry 4001303, which PET-MAD relaxed first."], "structure_relaxed_by_PET_MAD": {"cell_angstrom": [[10.769, 0.0, 0.0], [0.0, 10.769, 0.0], [0.0, 0.0, 29.798]], "elements": ["O", "O", "O", "O", "O", "O", "O", "O", "Sr", "Sr", "Sr", "Sr", "Mo", "Mo", "Mo", "Mo", "O", "O", "O", "O", "O", "O", "O", "O", "O", "O", "O", "O", "O", "O", "O", "O", "Sr", "Sr", "Sr", "Sr", "Mo", "Mo", "Mo", "Mo", "O", "O", "O", "O", "O", "O", "O", "O", "O", "O", "O", "O", "O", "O", "O", "O", "Sr", "Sr", "Sr", "Sr", "Mo", "Mo", "Mo", "Mo", "O", "O", "O", "O", "O", "O", "O", "O", "O", "O", "O", "O", "O", "O", "O", "O", "Sr", "Sr", "Sr", "Sr", "Mo", "Mo", "Mo", "Mo", "O", "O", "O", "O", "O", "O", "O", "O", "Ni", "Ni", "Ni", "Ni", "Ni", "Ni", "Ni", "Ni", "Ni", "Ni", "Ni", "Ni", "Ni", "Ni", "Ni", "Ni", "Ni", "Ni", "Ni", "Ni", "Ni", "Ni", "Ni", "Ni", "Ni", "Ni", "Ni", "Ni", "Ni", "Ni", "Ni", "Ni", "Ni", "Ni", "Ni", "Ni", "Ni", "Ni", "Ni", "Ni", "Ni", "Ni", "Ni", "Ni", "Ni", "Ni", "Ni", "Ni", "Ni", "Ni", "Ni", "Ni", "Ni", "Ni", "Ni", "Ni", "Ni", "Ni", "Ni", "Ni", "Ni", "Ni", "Ni", "Ni", "Ni", "Ni", "Ni", "Ni", "Ni", "Ni", "Ni", "Ni", "Ni", "Ni", "Ni", "Ni", "Ni", "Ni", "Ni", "Ni", "Ni", "Ni", "Ni", "Ni", "Ni", "Ni", "Ni", "Ni", "Ni", "Ni", "Ni", "Ni"], "positions_angstrom": [[0.824, 3.875, 5.501], [0.824, 9.26, 5.501], [6.209, 3.875, 5.501], [6.209, 9.26, 5.501], [4.562, 1.513, 5.5], [4.562, 6.898, 5.5], [9.947, 1.513, 5.5], [9.947, 6.898, 5.5], [2.694, 5.385, 6.461], [2.694, 0.0, 6.461], [8.079, 5.385, 6.461], [8.079, 0.0, 6.461], [0.002, 2.693, 6.497], [0.002, 8.078, 6.497], [5.386, 2.693, 6.497], [5.386, 8.078, 6.497], [4.092, 3.539, 7.417], [4.092, 8.924, 7.417], [9.476, 3.539, 7.417], [9.476, 8.924, 7.417], [1.297, 1.846, 7.415], [1.297, 7.231, 7.415], [6.682, 1.846, 7.415], [6.682, 7.231, 7.415], [4.119, 0.786, 8.418], [4.119, 6.171, 8.418], [9.503, 0.786, 8.418], [9.503, 6.171, 8.418], [1.269, 4.599, 8.419], [1.269, 9.984, 8.419], [6.654, 4.599, 8.419], [6.654, 9.984, 8.419], [2.693, 2.692, 9.389], [2.693, 8.077, 9.389], [8.078, 2.692, 9.389], [8.078, 8.077, 9.389], [0.001, 10.769, 9.388], [0.001, 5.384, 9.388], [5.386, 10.769, 9.388], [5.386, 5.384, 9.388], [4.629, 4.112, 10.367], [4.629, 9.497, 10.367], [10.014, 4.112, 10.367], [10.014, 9.497, 10.367], [0.756, 1.272, 10.367], [0.756, 6.657, 10.367], [6.14, 1.272, 10.367], [6.14, 6.657, 10.367], [3.444, 1.276, 11.455], [3.452, 6.691, 11.436], [8.836, 1.281, 11.431], [8.825, 6.656, 11.505], [1.917, 4.108, 11.422], [1.936, 9.457, 11.438], [7.32, 4.099, 11.452], [7.324, 9.504, 11.469], [0.007, 2.698, 12.36], [-0.025, 8.067, 12.373], [5.36, 2.683, 12.349], [5.414, 8.102, 12.375], [2.682, 10.749, 12.388], [2.686, 5.394, 12.362], [8.088, 10.788, 12.416], [8.041, 5.374, 12.443], [1.41, 0.748, 13.346], [1.415, 6.099, 13.402], [6.795, 0.774, 13.397], [6.766, 6.181, 13.367], [3.926, 4.587, 13.331], [3.95, 10.028, 13.421], [9.315, 4.635, 13.469], [9.354, 9.98, 13.362], [1.184, 3.137, 14.81], [1.386, 8.854, 14.398], [6.794, 3.57, 14.323], [6.851, 8.899, 14.819], [3.932, 2.052, 14.783], [4.005, 7.319, 14.372], [9.309, 1.845, 14.295], [9.381, 7.417, 14.93], [-0.014, 0.021, 15.29], [0.065, 5.384, 15.411], [5.386, 0.068, 15.39], [5.269, 5.324, 15.302], [2.589, 2.643, 15.78], [2.726, 8.123, 15.309], [8.093, 2.748, 15.222], [8.047, 8.108, 15.866], [1.927, 1.072, 16.635], [2.014, 6.851, 16.346], [7.246, 1.582, 16.282], [7.051, 6.637, 16.392], [3.189, 4.28, 16.35], [3.49, 9.402, 16.303], [8.983, 3.884, 16.291], [8.881, 9.685, 16.625], [7.785, 10.367, 18.181], [9.639, 11.839, 18.383], [9.159, 14.186, 18.163], [8.707, 16.493, 18.366], [8.222, 8.032, 18.386], [11.941, 10.92, 18.245], [11.463, 13.282, 18.323], [11.027, 15.595, 18.402], [10.539, 17.915, 18.363], [10.068, 9.472, 18.169], [13.885, 12.232, 18.151], [13.401, 14.654, 18.115], [12.879, 17.038, 18.2], [12.377, 8.572, 18.363], [16.167, 11.308, 18.395], [15.722, 13.657, 18.332], [15.298, 16.006, 18.39], [14.843, 18.311, 18.372], [14.349, 9.838, 18.183], [7.25, 12.708, 18.172], [6.809, 15.063, 18.364], [17.162, 17.407, 18.153], [16.674, 8.984, 18.356], [7.256, 9.029, 20.33], [9.126, 10.437, 20.291], [8.635, 12.79, 20.268], [8.203, 15.101, 20.305], [7.717, 17.447, 20.32], [11.428, 9.529, 20.246], [11.012, 11.851, 20.322], [10.517, 14.175, 20.292], [10.06, 16.528, 20.343], [9.598, 8.097, 20.333], [13.351, 10.87, 20.251], [12.893, 13.23, 20.245], [12.439, 15.557, 20.259], [11.945, 17.912, 20.31], [15.666, 9.948, 20.305], [15.18, 12.303, 20.291], [14.741, 14.638, 20.303], [14.263, 16.988, 20.303], [13.805, 8.552, 20.304], [6.82, 11.332, 20.261], [17.1, 13.666, 20.285], [16.633, 16.032, 20.316], [16.184, 18.354, 20.295], [6.765, 7.664, 22.297], [8.638, 9.068, 22.297], [8.17, 11.41, 22.297], [7.702, 13.751, 22.297], [7.234, 16.092, 22.297], [10.979, 8.132, 22.297], [10.511, 10.473, 22.297], [10.043, 12.814, 22.297], [9.575, 15.155, 22.297], [9.106, 17.497, 22.297], [12.852, 9.537, 22.297], [12.384, 11.878, 22.297], [11.916, 14.219, 22.297], [11.448, 16.56, 22.297], [15.193, 8.6, 22.297], [14.725, 10.941, 22.297], [14.257, 13.282, 22.297], [13.789, 15.624, 22.297], [13.32, 17.965, 22.297], [17.066, 10.005, 22.297], [16.598, 12.346, 22.297], [16.13, 14.687, 22.297], [15.662, 17.028, 22.297], [7.702, 10.161, 24.298], [9.575, 11.566, 24.298], [9.106, 13.907, 24.298], [8.638, 16.248, 24.298], [8.17, 7.82, 24.298], [11.916, 10.629, 24.298], [11.448, 12.97, 24.298], [10.979, 15.311, 24.298], [10.511, 17.653, 24.298], [10.043, 9.224, 24.298], [13.789, 12.034, 24.298], [13.32, 14.375, 24.298], [12.852, 16.716, 24.298], [12.384, 8.288, 24.298], [16.13, 11.097, 24.298], [15.662, 13.438, 24.298], [15.193, 15.78, 24.298], [14.725, 18.121, 24.298], [14.257, 9.693, 24.298], [7.234, 12.502, 24.298], [6.765, 14.843, 24.298], [17.066, 17.184, 24.298], [16.598, 8.756, 24.298]]}, "structure_relaxed_by_DFT": {"cell_angstrom": [[10.769, 0.0, 0.0], [0.0, 10.769, 0.0], [0.0, 0.0, 29.798]], "elements": ["O", "O", "O", "O", "O", "O", "O", "O", "Sr", "Sr", "Sr", "Sr", "Mo", "Mo", "Mo", "Mo", "O", "O", "O", "O", "O", "O", "O", "O", "O", "O", "O", "O", "O", "O", "O", "O", "Sr", "Sr", "Sr", "Sr", "Mo", "Mo", "Mo", "Mo", "O", "O", "O", "O", "O", "O", "O", "O", "O", "O", "O", "O", "O", "O", "O", "O", "Sr", "Sr", "Sr", "Sr", "Mo", "Mo", "Mo", "Mo", "O", "O", "O", "O", "O", "O", "O", "O", "O", "O", "O", "O", "O", "O", "O", "O", "Sr", "Sr", "Sr", "Sr", "Mo", "Mo", "Mo", "Mo", "O", "O", "O", "O", "O", "O", "O", "O", "Ni", "Ni", "Ni", "Ni", "Ni", "Ni", "Ni", "Ni", "Ni", "Ni", "Ni", "Ni", "Ni", "Ni", "Ni", "Ni", "Ni", "Ni", "Ni", "Ni", "Ni", "Ni", "Ni", "Ni", "Ni", "Ni", "Ni", "Ni", "Ni", "Ni", "Ni", "Ni", "Ni", "Ni", "Ni", "Ni", "Ni", "Ni", "Ni", "Ni", "Ni", "Ni", "Ni", "Ni", "Ni", "Ni", "Ni", "Ni", "Ni", "Ni", "Ni", "Ni", "Ni", "Ni", "Ni", "Ni", "Ni", "Ni", "Ni", "Ni", "Ni", "Ni", "Ni", "Ni", "Ni", "Ni", "Ni", "Ni", "Ni", "Ni", "Ni", "Ni", "Ni", "Ni", "Ni", "Ni", "Ni", "Ni", "Ni", "Ni", "Ni", "Ni", "Ni", "Ni", "Ni", "Ni", "Ni", "Ni", "Ni", "Ni", "Ni", "Ni"], "positions_angstrom": [[0.824, 3.875, 5.501], [0.824, 9.26, 5.501], [6.209, 3.875, 5.501], [6.209, 9.26, 5.501], [4.562, 1.513, 5.5], [4.562, 6.898, 5.5], [9.947, 1.513, 5.5], [9.947, 6.898, 5.5], [2.694, 5.385, 6.461], [2.694, 0.0, 6.461], [8.079, 5.385, 6.461], [8.079, 0.0, 6.461], [0.002, 2.693, 6.497], [0.002, 8.078, 6.497], [5.386, 2.693, 6.497], [5.386, 8.078, 6.497], [4.092, 3.539, 7.417], [4.092, 8.924, 7.417], [9.476, 3.539, 7.417], [9.476, 8.924, 7.417], [1.297, 1.846, 7.415], [1.297, 7.231, 7.415], [6.682, 1.846, 7.415], [6.682, 7.231, 7.415], [4.119, 0.786, 8.418], [4.119, 6.171, 8.418], [9.503, 0.786, 8.418], [9.503, 6.171, 8.418], [1.269, 4.599, 8.419], [1.269, 9.984, 8.419], [6.654, 4.599, 8.419], [6.654, 9.984, 8.419], [2.693, 2.692, 9.389], [2.693, 8.077, 9.389], [8.078, 2.692, 9.389], [8.078, 8.077, 9.389], [0.001, 10.769, 9.388], [0.001, 5.384, 9.388], [5.386, 10.769, 9.388], [5.386, 5.384, 9.388], [4.629, 4.112, 10.367], [4.629, 9.497, 10.367], [10.014, 4.112, 10.367], [10.014, 9.497, 10.367], [0.756, 1.272, 10.367], [0.756, 6.657, 10.367], [6.14, 1.272, 10.367], [6.14, 6.657, 10.367], [3.437, 1.254, 11.415], [3.463, 6.69, 11.39], [8.841, 1.28, 11.377], [8.814, 6.638, 11.441], [1.918, 4.136, 11.376], [1.916, 9.466, 11.395], [7.304, 4.096, 11.4], [7.329, 9.522, 11.414], [0.016, 2.718, 12.373], [-0.065, 8.051, 12.407], [5.333, 2.672, 12.372], [5.44, 8.128, 12.411], [2.66, 10.744, 12.369], [2.692, 5.409, 12.338], [8.085, 10.801, 12.382], [8.029, 5.368, 12.4], [1.396, 0.765, 13.312], [1.421, 6.11, 13.376], [6.774, 0.763, 13.35], [6.765, 6.186, 13.32], [3.922, 4.583, 13.291], [3.924, 10.022, 13.401], [9.312, 4.647, 13.418], [9.337, 9.98, 13.323], [1.164, 3.198, 14.702], [1.372, 8.897, 14.286], [6.781, 3.582, 14.228], [6.801, 8.892, 14.758], [3.922, 2.041, 14.727], [3.995, 7.287, 14.274], [9.292, 1.83, 14.181], [9.403, 7.423, 14.823], [-0.042, 0.024, 15.267], [0.061, 5.41, 15.41], [5.384, 0.076, 15.395], [5.271, 5.333, 15.276], [2.562, 2.683, 15.68], [2.721, 8.147, 15.184], [8.087, 2.75, 15.122], [8.045, 8.096, 15.765], [1.833, 1.18, 16.585], [2.008, 6.954, 16.303], [7.264, 1.596, 16.187], [7.082, 6.611, 16.284], [3.152, 4.309, 16.248], [3.467, 9.388, 16.224], [8.96, 3.878, 16.189], [8.875, 9.668, 16.519], [7.783, 10.329, 18.125], [9.638, 11.804, 18.344], [9.166, 14.137, 18.123], [8.703, 16.444, 18.324], [8.224, 7.996, 18.331], [11.954, 10.854, 18.248], [11.477, 13.232, 18.225], [11.032, 15.55, 18.372], [10.533, 17.856, 18.331], [10.074, 9.436, 18.127], [13.906, 12.205, 18.144], [13.412, 14.628, 18.08], [12.886, 16.988, 18.172], [12.363, 8.526, 18.316], [16.181, 11.274, 18.368], [15.74, 13.615, 18.297], [15.308, 15.968, 18.354], [14.859, 18.27, 18.341], [14.341, 9.813, 18.153], [7.274, 12.669, 18.15], [6.807, 15.027, 18.342], [17.172, 17.362, 18.081], [16.669, 8.955, 18.329], [7.278, 9.012, 20.3], [9.139, 10.422, 20.254], [8.66, 12.772, 20.241], [8.215, 15.09, 20.275], [7.731, 17.436, 20.29], [11.452, 9.511, 20.2], [11.017, 11.836, 20.297], [10.556, 14.152, 20.235], [10.07, 16.512, 20.313], [9.607, 8.087, 20.298], [13.37, 10.867, 20.24], [12.898, 13.221, 20.206], [12.452, 15.56, 20.233], [11.952, 17.909, 20.289], [15.683, 9.946, 20.284], [15.193, 12.303, 20.254], [14.753, 14.63, 20.28], [14.287, 16.977, 20.275], [13.818, 8.534, 20.267], [6.833, 11.319, 20.238], [17.116, 13.666, 20.271], [16.639, 16.031, 20.281], [16.194, 18.359, 20.258], [6.785, 7.683, 22.282], [8.658, 9.087, 22.282], [8.189, 11.429, 22.282], [7.721, 13.77, 22.282], [7.253, 16.111, 22.282], [10.999, 8.151, 22.282], [10.531, 10.492, 22.282], [10.062, 12.833, 22.282], [9.594, 15.174, 22.282], [9.126, 17.516, 22.282], [12.872, 9.556, 22.282], [12.404, 11.897, 22.282], [11.935, 14.238, 22.282], [11.467, 16.579, 22.282], [15.213, 8.619, 22.282], [14.745, 10.96, 22.282], [14.276, 13.302, 22.282], [13.808, 15.643, 22.282], [13.34, 17.984, 22.282], [17.086, 10.024, 22.282], [16.618, 12.365, 22.282], [16.149, 14.706, 22.282], [15.681, 17.047, 22.282], [7.721, 10.18, 24.283], [9.594, 11.585, 24.283], [9.126, 13.926, 24.283], [8.658, 16.267, 24.283], [8.19, 7.839, 24.283], [11.935, 10.648, 24.283], [11.467, 12.989, 24.283], [10.999, 15.33, 24.283], [10.531, 17.672, 24.283], [10.062, 9.243, 24.283], [13.808, 12.053, 24.283], [13.34, 14.394, 24.283], [12.872, 16.735, 24.283], [12.404, 8.307, 24.283], [16.149, 11.116, 24.283], [15.681, 13.458, 24.283], [15.213, 15.799, 24.283], [14.745, 18.14, 24.283], [14.276, 9.712, 24.283], [7.253, 12.521, 24.283], [6.785, 14.862, 24.283], [17.086, 17.203, 24.283], [16.618, 8.775, 24.283]]}, "notes_on_the_results": {"warnings": ["The ceramic's highest atom, from which the height is taken, is one O that stands 0.33 Å higher than the top of the bare face. It needn't have risen alone."]}, "run_times": ["search of a film's placings with PET-MAD (188 atoms): 357 s on 16 vCPUs (AMD EPYC).", "r²SCAN+rVV10 relaxation of a slab (188 atoms): 999 s on 60 vCPUs (AMD EPYC).", "r²SCAN+rVV10 relaxation of a slab, 4 runs (92 to 96 atoms): 127 to 1,743 s each on 16 vCPUs (AMD EPYC, Intel Xeon).", "r²SCAN+rVV10 levels of a slab (188 atoms): 600 s on 60 vCPUs (AMD EPYC)."]}